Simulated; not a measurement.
{"formula": "FrAgPuS3", "space_group": "Cmcm", "property": "band gap", "method": {"name": "HSE06, without phonons or spin–orbit coupling", "program": "dft", "known_error": "We have no test on such magnets, and in our tests on four magnetic dioxides of actinides HSE06 missed the measured gap by 0.3 eV on average."}, "notes": ["The least direct gap is taken within one spin.", "HSE06's band edges were sought on its k-mesh, at points where the ground state's bands lie at or near their edges, and where its own levels pointed to a narrower gap. So a place that symmetry doesn't fix is usually taken from those bands, and is only rough.", "Spin–orbit coupling, which is left out, splits a partly filled f shell, and may change this gap markedly.", "Coordinates of k are in the reciprocal axes of the conventional cell.", "The remaining notes are on the crystal's structure and ground state.", "Nearly all the compounds of Fr from which the hull is built are copies of like elements' compounds, so a missing competing phase is likelier than usual.", "A partly filled 5f shell has several states in r²SCAN, and a calculation can end in one that is up to 0.1 eV per atom above the lowest, with another gap and another ranking of the magnetic orders.", "r²SCAN puts the filled 5f levels of plutonium too high and the empty ones too low, so the real gap may be much wider than r²SCAN's.", "r²SCAN+rVV10 can choose the wrong magnetic order, or give one to a crystal that really has none."], "caution": "The crystal's structure or ground state is in some doubt; see the notes after the results.", "structure": {"cell": {"a": 4.125, "b": 15.369, "c": 10.494}, "sites": [["Fr", "4c", 0, 0.2586, 0.25], ["Ag", "4c", 0, 0.5446, 0.25], ["Pu", "4a", 0, 0, 0], ["S", "4c", 0, 0.9476, 0.25], ["S", "8f", 0, 0.3868, 0.5371]], "relaxed_in": "r²SCAN+rVV10", "starting_structure": "a guess, made by putting other elements into another crystal's structure, with its cell estimated from like compounds, by learned potentials and a fit to DFT's volumes"}, "values": {"band_gap_eV": 1.31, "gap_type": "indirect", "valence_top_at": "zone-boundary point k = (0, 1, 0)", "conduction_bottom_at": "near k = (0.33, 0, 0)", "least_direct_gap_eV": 1.47, "least_direct_gap_at": "near k = (0.4, 0, 0)", "band_gap_with_spin_orbit_eV": null}, "ground_state": {"method": "r²SCAN+rVV10", "program": "dft", "energy_above_hull_meV_per_atom": 0, "band_gap_eV": 0.31, "band_gap_with_spin_orbit_eV": 0.27, "magnetic_order": "ferromagnetic", "kind_of_order_is_decided_in_this_method": false}, "notes_on_the_results": {"notes": ["Both edges belong to the majority spin.", "HSE06 with spin–orbit coupling isn't set up here for magnets. The change that the coupling makes in r²SCAN+rVV10 would leave a gap of 1.27 eV, but what it does to this partly filled shell there needn't hold in HSE06.", "The remaining notes are on the crystal's structure and ground state.", "The ground state's moments on plutonium are the spins alone, without the orbital moments that spin–orbit coupling brings. The real moments on plutonium, and their order, may be quite different, or they may vanish.", "The magnetic order is undecided, since the lowest states are too close to rank with confidence."]}, "run_times": {"this_property": ["HSE06 single point with band energies, 2 runs (12 atoms, 24 k-points, bands at 5 k-points, spin-polarised): 5.2 to 5.9 min each on 32 vCPUs.", "PBEsol+U single point, 3 runs (12 atoms, 10 k-points, spin-polarised): 19 to 59 s each on 4 vCPUs, summing to 2.1 min.", "PBEsol+U search for the lowest filling of the orbitals (12 atoms, 10 k-points, spin-polarised, light settings): 88 s on 4 vCPUs (AMD EPYC).", "Together these used 6.2 vCPU-hours."]}}